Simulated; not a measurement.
{"formula": "Ru4GaAl3", "space_group": "Pmmm", "property": "Bader charges", "method": {"name": "r²SCAN, with Bader's analysis of the density", "program": "our DFT code", "known_error": "In our tests on over 100 crystals, our DFT code's and VASP's mean charges of an element differed by 0.01 e in the median, and by about 0.3 e at most, in perchlorates, where our DFT code's match a calculation with all the electrons."}, "notes": ["Sites are numbered by element in the order of the structure's list, and are given only where an element's atoms differ by 0.05 e or more.", "A Bader charge is not an oxidation state: in a salt it's usually smaller, and in an alloy it also counts how the atoms share the space.", "Our own script averages the atoms' charges, and gives any maximum of the density on a bond between two like atoms of a non-metal or metalloid to those atoms.", "Electrons between the atoms, as in an electride, count as an atom's unless the density has a maximum there."], "values": {"mean_charges_e": {"Ru": -1.67, "Ga": 0.48, "Al": 2.07}, "charges_of_unlike_sites_e": {"Ru1": -1.25, "Ru2": -2.09, "Ru3": -1.68}, "mean_basin_volumes_Å3": {"Ru": 20.2, "Ga": 10.9, "Al": 5.0}}, "structure": {"cell": {"a": 2.986, "b": 4.221, "c": 8.446}, "sites": [["Ru", "1a", 0, 0, 0], ["Ru", "1c", 0, 0, 0.5], ["Ru", "2r", 0, 0.5, 0.2493], ["Ga", "1f", 0.5, 0.5, 0], ["Al", "1h", 0.5, 0.5, 0.5], ["Al", "2s", 0.5, 0, 0.2525]], "relaxed_in": "r²SCAN", "starting_structure": "a calculated one from the Alexandria database"}, "ground_state": {"method": "r²SCAN", "program": "our DFT code", "energy_above_hull_meV_per_atom": 1, "magnetic_order": "none"}, "run_times": {"this_property": ["Our DFT code, r²SCAN single point with Bader charges (8 atoms, 840 k-points): 26 s on 4 vCPUs (AMD EPYC)."]}}